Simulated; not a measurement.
{"film": "amorphous In–Ga oxide (In:Ga = 1:5)", "defect": "an added O₂ molecule", "series": "O₂ molecules in amorphous In–Ga oxide (In:Ga = 1:5), from site to site", "method": "Plane-wave PAW DFT in our DFT code, at the one k-point (¼, ¼, ¼) and at the film's own fixed lattice. r²SCAN found the structures, with the middle of a smooth cutoff at 330 eV in the searches and then at 540 eV. HSE06, DD-PBE0 and HISS are single points at those structures, at 510 eV. DD-PBE0 has 1/ε∞ = 0.298 of exact exchange, by the film's calculated ε∞, and HISS is a double range-separated hybrid. An even number of electrons was relaxed without spin, and then tested for a lower magnetic state in r²SCAN, but not in the hybrids. \"HSE06, relaxed\" is no single point, but has each structure converged again in HSE06. At each charge DFT relaxed starting structures about the site. Where a first round of those gave a form of the wanted sort, with an even number of electrons, a learned potential proposed more. The lowest form of that sort was taken, which needn't be the lowest in the cell. Where hops were searched, it then settled, step by step, into any lower minimum that it reaches with its charge kept, either over less than 0.2 eV or, if that minimum is no hop away, by a way no higher than its lowest hop. The film wasn't annealed about it. The two added O stay bonded: as a molecule at 0, a superoxide at −1 and a peroxide at −2. Unlike other even forms, the molecule was relaxed with spin, as a triplet, and has to keep at least 1.4 of its spin of 2 on its own atoms. Two separate added O may lie lower, and so may the charge −4, as two oxide ions. The first starts lay within about 3.5 Å of the chosen O, and were followed wherever they relaxed to. No dispersion correction was added, which would lower a molecule's energy in the film. Its turning and rattling are treated as harmonic vibrations, which is crude in a wide void. A hop moves the defect by over 1.5 Å, or changes which anions are bonded to each other. It keeps its charge all the way, and in r²SCAN has a barrier back of at least 0.15 eV. Ways on which the charge leaves for a band weren't aimed at, and don't count. A hop may only cross the void that it's in, and leaving that can take several times as much, so the lowest doesn't show how mobile it is. It starts beside its cell's widest void, so the barriers to leaving that are probably higher than those between narrower places. Only the triplet's moves to other voids were aimed at, and at most sites only to those in which the molecule has at least 1.6 of its spin. That shuts out narrow voids, and any where it shares its spin with the film's O. A way counts if it keeps 1.4 at every minimum, though it may have less at a saddle. Splitting, or bonding to the film's O as a singlet, may be easier. A hop's barrier is r²SCAN's highest saddle over the start, with no zero-point energy or correction for images. Where it has several, those within 0.1 eV of that one were tested too, and some lower ones, as where its prefactor is large. Its rate adds the waiting time over any of them that lengthens the wait by a quarter or more in some method. An untested one may still be the slowest. A rate is along that one way, and counts no time in any minimum but the start. A hop's end may fall further. A single hop may be undone, so these aren't the activation energies of diffusion. Climbing-image nudged elastic bands (NEBs) ran towards the likeliest neighbouring minima. A saddle was sought at each hump, and any that converged was relaxed down both sides, until saddles, or NEBs with no hump, joined the two ends, or a few rounds had run. The lowest hops found are given, with each sort of end in turn. Rates are from harmonic transition-state theory with quantum modes and no thermal expansion, times Skodje and Truhlar's tunnelling factor for a parabolic barrier. A prefactor is one saddle's rate divided by exp(−barrier/kT), so it includes the zero-point energy, which the barrier leaves out. Every method's rate has r²SCAN's prefactor, in which any other mode within 15 cm⁻¹ of zero counts as 15. The modes are the whole cell's, at the lower cutoff. Structures and charges are r²SCAN's. A way that was still unjoined after a few rounds of NEBs was dropped, unless those put it under every joined hop, in which case more were run. In, Ga and Zn count as bonded to O, F or N within 2.65, 2.35 and 2.5 Å, and to Cl within 0.35 more. Two anions are bonded within 2.1 Å, or 2.3 with Cl. A metal's count of O leaves out an added O₂. Its bond to O is broken or made if it passes that length by 0.15 Å on both sides.", "film's_making": "The film is modelled by 8 cubic, periodic and stoichiometric cells of 180 atoms, with no surface and no hydrogen of their own. A learned potential cooled each from a melt, at 10 K/ps from 1,900 to 700 K, at no pressure. r²SCAN relaxed the cells to zero pressure, though a cube keeps a shear stress of about 1 GPa, and aged them: it put a vacancy (neutral, and +2) or a proton at each O, or a hydride beside each metal atom, relaxed, undid that and relaxed again, and kept any form that was over 0.04 eV lower with no O–O or metal–metal bond. A wider search can still find lower ones. A sputtered or ALD film isn't made so, and its structure may differ.", "known_errors": "At 14 sites of seven such defects in two compositions, r²SCAN's search was repeated with about twice the starts and paths. Two, of F and Cl in an O's place, found lower starts and hadn't ended. Of the others' 14 lowest barriers, eight stayed within 0.05 eV, and six fell, by 3 to 23%, so a lower hop is often missed. Converged again in cells four times as large, in r²SCAN at the lower cutoff, 13 barriers moved by 0.06 eV (root mean square; 4% of their mean), and one of them by about 20%. Another, which moves 26 atoms, didn't converge there. At the same structures, 94 r²SCAN barriers, none of them O₂'s, differed in VASP by 0.05 eV (root mean square; 4% of their mean), and the oxide ion's by 9%. Against the RPA at the same structures, 131 barriers of F, Cl, N₂ and the oxide ion differed by 8% in r²SCAN, 4% in HSE06, 5% in DD-PBE0 and 14% in HISS (root mean squares, over their mean of 1.3 eV). These defects' prefactors weren't tested, and nor was the harmonic approximation.", "lab_check": "We know of no measured barrier or rate that is surely this defect's, so these values are unchecked.", "cell": {"atoms": "In12 Ga60 O108", "side_Å": 13.06, "film's_density_g/cm³": 5.5}, "site": "cell 3, site 105, an O that was chosen beside its cell's widest void", "charges": [{"charge": "0", "start": {"it_is": "a triplet O₂ molecule", "bonds": ["O–O at 1.207 Å"], "its_anions": [{"atom": "O", "its_metals_(and_how_many_O_each_has)": "none", "Bader_charge_e": -0.03, "spin": 0.93}, {"atom": "O", "its_metals_(and_how_many_O_each_has)": "none", "Bader_charge_e": -0.06, "spin": 0.92}]}, "other_charges'_lowest_forms,_with_electrons_at_the_conduction_edge": {"−1": {"away_Å": 1.4, "over_this_start,_with_that_move_but_no_barrier_eV": {"r²SCAN": -0.61, "HSE06": -0.87, "DD-PBE0": -1.38, "HISS": -1.37, "HSE06, relaxed": -0.9}}, "−2": {"away_Å": 1.9, "over_this_start,_with_that_move_but_no_barrier_eV": {"r²SCAN": -1.01, "HSE06": -1.45, "DD-PBE0": -2.44, "HISS": -2.34, "HSE06, relaxed": -1.51}}}, "search": "12 relaxations at neighbouring places, 12 NEBs and 14 saddles, some of which may be the same", "hops": [{"hop": "O₂ moves to another place", "its_move_Å": 4.77, "saddles_on_the_way": 2, "at_the_highest": "a rearrangement on the way", "film's_change": {"furthest_move": "O by 4.89 Å", "move_over_0.5_Å": "6 O and 1 Ga", "bonds_broken": "1 In–O and 2 Ga–O", "bonds_made": "4 Ga–O"}, "saddle": {"its_unstable_mode_moves_most": "O", "bonds": ["O–O at 1.247 Å"], "its_anions": [{"atom": "O", "its_metals_(and_how_many_O_each_has)": "none", "Bader_charge_e": -0.15, "spin": 0.8}, {"atom": "O", "its_metals_(and_how_many_O_each_has)": "Ga at 2.23 Å (4 O), Ga at 2.35 Å (4 O)", "Bader_charge_e": -0.18, "spin": 0.74}], "moving_O's_metals": "Ga at 1.85 Å (4 O), Ga at 1.86 Å (5 O)", "atoms_within_3.5_Å_of_the_moving_O_xyz": "O 0.00 0.00 0.00; Ga -1.01 1.48 -0.48; Ga -0.03 -1.39 -1.23; Ga 1.88 0.98 -1.11; Ga -1.59 -1.24 1.54; O 1.87 -0.84 -1.65; O 0.48 2.22 -1.33; O -1.63 -2.22 -0.11; O -2.71 0.11 0.98; O -0.40 -0.66 2.81; O -2.27 0.89 -1.70; O 0.82 -2.93 -0.58; O -2.03 2.53 0.59; O -0.77 -1.39 -2.91; O 3.23 1.07 0.13; Ga -3.33 -0.60 -0.64", "imaginary_wavenumber_cm⁻¹": 90}, "end": {"it_is": "a triplet O₂ molecule", "bonds": ["O–O at 1.203 Å"], "its_anions": [{"atom": "O", "its_metals_(and_how_many_O_each_has)": "none", "Bader_charge_e": -0.06, "spin": 0.92}, {"atom": "O", "its_metals_(and_how_many_O_each_has)": "none", "Bader_charge_e": -0.08, "spin": 0.87}]}, "end_over_the_start_eV": {"r²SCAN": 0.56, "HSE06": 0.66, "DD-PBE0": 0.69, "HISS": 0.81, "HSE06, relaxed": 0.66}, "barrier_eV": {"r²SCAN": 1.71, "HSE06": 2.01, "DD-PBE0": 2.08, "HISS": 2.23}, "barrier's_range_across_methods": {"eV": 0.52, "percent_of_their_mean": 26}, "zero-point_change_eV": -0.03, "other_saddles_that_slow_it": [{"over_r²SCAN's_highest_eV": {"r²SCAN": -0.04, "HSE06": -0.06, "DD-PBE0": -0.05, "HISS": -0.01}, "imaginary_wavenumber_cm⁻¹": 85, "zero-point_change_eV": -0.04, "prefactor_THz": {"100 °C": 6.0, "250 °C": 4.6, "400 °C": 4.0}}], "rates": {"100 °C": {"prefactor_THz": 6.4, "log10_of_the_rate_per_second": {"r²SCAN": -10.5, "HSE06": -14.4, "DD-PBE0": -15.3, "HISS": -17.6}, "range_in_decades": 7.1}, "250 °C": {"prefactor_THz": 5.4, "log10_of_the_rate_per_second": {"r²SCAN": -3.9, "HSE06": -6.7, "DD-PBE0": -7.4, "HISS": -9.1}, "range_in_decades": 5.1}, "400 °C": {"prefactor_THz": 4.9, "log10_of_the_rate_per_second": {"r²SCAN": -0.3, "HSE06": -2.5, "DD-PBE0": -3.0, "HISS": -4.3}, "range_in_decades": 4.0}}, "notes": ["At the saddle, relaxing in HSE06 led to another structure, with a move of 2.9 Å, so that has no value.", "Its rates count the other saddle given too, while the barrier and the prefactor beside them are those of r²SCAN's highest alone. A height over it is from single points at both saddles, as the search left them, with spin."]}], "barriers_of_the_other_hops_that_were_found,_in_r²SCAN_at_the_lower_cutoff_eV": [2.1, 2.94], "notes": ["r²SCAN's search found a way at about 1.68 eV on which its charge or spin doesn't stay in place, and which isn't counted.", "In r²SCAN, HSE06, DD-PBE0, HISS and relaxed HSE06, another charge's lowest form lies under the top of every hop that was found, so it may sooner change its charge in a film that has free electrons. Doing so in place may take more."]}], "note_on_the_runs": "A run of rough relaxations has up to four, with the time of all and the steps of the longest.", "run_times": ["rough r²SCAN relaxations of a search, in our DFT code, 3 runs (182 atoms): 824 to 1,194 s each on 8 vCPUs (AMD EPYC, Intel Xeon).", "rough r²SCAN bands, with their saddles and descents, in our DFT code, 12 runs (182 atoms): 691 to 8,746 s each on 8 vCPUs (AMD EPYC, AMD EPYC 9755, Intel Xeon).", "r²SCAN saddle search and single point, in our DFT code (182 atoms): 998 s on 16 vCPUs (AMD EPYC).", "single points in HSE06, DD-PBE0, HISS, with the search for lower states, in our DFT code, 2 runs (182 atoms): 277 to 320 s each on one H100.", "HSE06 saddle search and single point, in our DFT code (182 atoms): 202 s on one H100.", "r²SCAN relaxation and single point, in our DFT code (182 atoms): 1,208 s on 16 vCPUs (AMD EPYC).", "HSE06 relaxation and single point, in our DFT code (182 atoms): 95 s on one H100.", "the whole cell's rough r²SCAN force constants, by finite differences, in our DFT code, 3 runs (182 atoms): 340 to 387 s each on one H100.", "single points in r²SCAN, HSE06, DD-PBE0, HISS, with the search for lower states, in our DFT code, 3 runs (182 atoms): 218 to 391 s each on one H100."]}